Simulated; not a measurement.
{"formula": "Ag3In4", "space_group": "P6/mmm", "property": "optical response and colour of a metal", "method": {"name": "r²SCAN", "program": "dft", "known_error": "In our tests on 21 metals, its reflectance near 633 nm missed the measured one by 4 percentage points in the median, but by 19 to 28 in copper, TiN and AuAl₂, and in an earlier test by 38 in VN."}, "notes": ["The spectrum is that of independent particles, without local fields or spin–orbit coupling. The free electrons' damping isn't calculated, but taken as 0.1 eV. The transitions between bands are smeared by 0.1 eV, and their lifetimes, which would smooth peaks and dips, are left out.", "A reflectance is a flat surface's at normal incidence, and the colour is that of its mirror reflection in daylight. They and ε are means over polarisations. The film is free-standing and has that mean ε, and the sunlight is AM1.5G. The sphere is far smaller than the wavelength, and a value for a range is a mean over photon energy.", "r²SCAN puts the filled d bands of Ag too high, so any transitions from them begin too low, in a true metal by some tenths of an eV.", "The lowest plasmon is taken as the first energy at which ε₁ rises through zero with an ε₂ under 2, or under 5 if that zero is sharp. The strongest peak of energy loss can lie far higher. Over 8 eV ε₁ often grazes zero, so the plasmon can be many eV wide, and another zero could have counted. Its energy hasn't been tested against measurement."], "caution": "The crystal's structure or ground state is in some doubt; see the notes after the results.", "structure": {"cell": {"a": 5.643, "c": 5.517}, "sites": [["Ag", "3f", 0.5, 0, 0], ["In", "2d", "1/3", "2/3", 0.5], ["In", "2e", 0, 0, 0.251]], "relaxed_in": "r²SCAN", "starting_structure": "a calculated one from the Alexandria database"}, "values": {"unscreened_plasma_energy_of_free_electrons_eV": 7.4, "least_unscreened_plasma_energy_over_polarisations_eV": 6.76, "polarisation_of_plasmon_and_onset": "along c", "lowest_plasmon_eV": 10.13, "interband_onset_eV": null, "reflectance_percent": {"450 nm": 82, "550 nm": 82, "633 nm": 85, "650 nm": 85}, "permittivity_at_633_nm": {"ε1": -28, "ε2": 14}, "interband_ε2": {"0.5 eV": 125, "0.75 eV": 92, "1 eV": 69, "1.25 eV": 34, "1.5 eV": 24, "2 eV": 13, "3 eV": 5.4, "5 eV": 2.4}, "plasmonic_quality_−ε1/ε2_at_633_nm": 2.0, "colour_CIELAB": {"L*": 93, "a*": 1, "b*": 0, "C*": 1}, "sunlight_absorbed_by_an_opaque_piece_percent": 15, "daylight_through_a_10_nm_film_percent": 20, "width_of_hyperbolic_range_eV": 0.0, "absorption_of_a_small_sphere_in_water_um2_per_um3": {"400 to 700 nm": 8.3, "700 to 1350 nm": 1.3}, "mean_interband_ε2_from_800_to_2500_nm": 65}, "ground_state": {"method": "r²SCAN", "program": "dft", "energy_above_hull_meV_per_atom": 96, "magnetic_order": "none"}, "notes_on_the_results": {"notes": ["The free electrons' plasma energy is 7.40 eV (6.8 across c and 8.5 along c). The plasmon is given for light polarised along c, where the crystal conducts best. With the transitions between bands, the lowest plasmon lies at 10.13 eV, where that polarisation's ε₁ rises through zero and ε₂, with the free electrons' part, is 0.82.", "For light polarised along c, the ε₂ of the transitions between bands is already over 1 at 0.3 eV, the lowest energy that is looked at, so no onset is given. A clear window, in which it stays under 1 just above the plasmon, is looked for only where the plasmon lies under 5 eV.", "At 633 nm, depending on the polarisation, it reflects 83% across c and 88% along c, a contrast of 5 points.", "The absorption of a small sphere of it in water has no strong, clear peak between 0.5 and 5 eV, but rises to 223 μm² per μm³ by 5 eV. The sphere's plasmon needs ε₁ near −3.5 and a small ε₂.", "The remaining notes are on the crystal's structure and ground state.", "Another structure of this formula, one from Alexandria in space group P-3, lies 33 meV per atom below the crystal."]}, "run_times": {"this_property": ["r²SCAN single point with independent-particle optics (7 atoms, 8×8×8 k-mesh, 101 bands, k·p interpolation between the k-points): 83 s on 4 vCPUs (Intel Xeon)."]}}